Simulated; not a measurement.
{"formula": "MnTeS4", "space_group": "P2/m", "property": "Bader charges", "method": {"name": "r²SCAN+rVV10, with Bader's analysis of the density", "program": "our DFT code", "known_error": "In our tests on over 100 crystals, our DFT code's and VASP's mean charges of an element differed by 0.01 e in the median, and by about 0.3 e at most, in perchlorates, where our DFT code's match a calculation with all the electrons."}, "notes": ["A Bader charge is not an oxidation state: in a salt it's usually smaller, and in an alloy it also counts how the atoms share the space.", "Our own script averages the atoms' charges, and gives any maximum of the density on a bond between two like atoms of a non-metal or metalloid to those atoms.", "Electrons between the atoms, as in an electride, count as an atom's unless the density has a maximum there.", "The values leave out spin–orbit coupling.", "The remaining notes are on the crystal's structure and ground state.", "r²SCAN+rVV10 can give a metal moments that are too large, or that the real one lacks, and can choose the wrong order."], "caution": "The crystal's structure or ground state is in some doubt; see the notes after the results.", "values": {"mean_charges_e": {"Mn": 1.32, "Te": 1.27, "S": -0.65}, "mean_basin_volumes_Å3": {"Mn": 9.4, "Te": 19.0, "S": 24.7}}, "structure": {"cell": {"a": 6.32, "b": 3.559, "c": 5.664, "beta": 91.52}, "sites": [["Mn", "1a", 0, 0, 0], ["Te", "1e", 0.5, 0.5, 0], ["S", "2m", 0.302, 0, 0.2543], ["S", "2n", 0.1349, 0.5, 0.7674]], "relaxed_in": "r²SCAN+rVV10", "starting_structure": "a calculated one from the Alexandria database"}, "ground_state": {"method": "r²SCAN+rVV10", "program": "our DFT code", "energy_above_hull_meV_per_atom": 88, "magnetic_order": "antiferromagnetic"}, "notes_on_the_results": {"notes": ["The remaining notes are on the crystal's structure and ground state.", "The ground state's bands, in r²SCAN+rVV10, touch or overlap only slightly, and that functional can close a real gap."]}, "run_times": {"this_property": ["Our DFT code, r²SCAN+rVV10 single point with Bader charges (12 atoms, 336 k-points, spin-polarised): 34 s on 16 vCPUs (AMD EPYC)."]}}